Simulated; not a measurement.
{"formula": "Sr2AlRuO6", "space_group": "Fm-3m", "property": "magnetic ground state among collinear orders", "method": {"name": "r²SCAN", "program": "dft", "known_error": "On insulators without a U in our tests, it told rightly whether a magnet has a net moment or is an antiferromagnet in 124 of 135, missed measured ordered moments by 0.4 μB on average, and gave an order to 9 of 22 that really have none. Its competing phases and elements may have used one too. Put on one zero, their energies agreed within 0.13 meV per atom in nine of ten, but about one magnetic run in fifty ended in another state."}, "notes": ["The moments are spins alone, and a site's is that within a sphere whose radius is about 0.4 of its atom's shortest bond. That holds only a third to three quarters of a 4d or 5d ion's spin."], "caution": "Some of these results are doubtful; see the notes after them.", "values": {"magnetic_order": "antiferromagnetic", "kind_of_order_is_decided_in_this_method": true, "net_moment_μB_per_formula_unit": 0.0, "site_moments_μB": {"Ru": [1.48, -1.48], "O": [0.12, -0.12]}, "list_of_orders": [{"order": "the ground state's order (spins opposed in 2/3 of the Ru–Ru pairs at 5.45 Å)", "energy_meV_per_magnetic_atom": -82}, {"order": "spins opposed in half of the Ru–Ru pairs at 5.45 Å", "energy_meV_per_magnetic_atom": -63}, {"order": "parallel spins", "energy_meV_per_magnetic_atom": 0}, {"order": "no moments", "energy_meV_per_magnetic_atom": 667}]}, "structure": {"cell": {"a": 7.695}, "sites": [["Sr", "8c", 0.25, 0.25, 0.25], ["Al", "4a", 0, 0, 0], ["Ru", "4b", 0.5, 0.5, 0.5], ["O", "24e", 0.2471, 0, 0]], "relaxed_in": "r²SCAN", "starting_structure": "a calculated one from the Alexandria database"}, "ground_state": {"method": "r²SCAN", "program": "dft", "energy_above_hull_meV_per_atom": 0}, "notes_on_the_results": {"notes": ["By their coarse meshes of k-points, the list's energies can be several meV off.", "Spins are opposed in 2/3 of the Ru–Ru pairs at 5.44 Å and in none at 7.70 Å. The spins form alternating (100) layers, 3.8 Å apart.", "This is the lowest state found from four collinear starts. The list's distances and energies, per Ru, are from rougher runs with fewer k-points, on the structure relaxed from parallel spins. With the two compared states relaxed and with the full k-points, this state lies 82 meV per Ru below parallel spins. In the list, the state at +667 is a metal.", "Without a U, the gap in r²SCAN of a compound with moments on an open d shell can be several times too narrow.", "The ground state leaves out spin–orbit coupling, which is strong on Ru, and can change or remove the moments, and with them the order and any gap."]}}